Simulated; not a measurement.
{"formula": "CrPSe3S", "space_group": "C2/m", "property": "relaxed structure and formation energy", "method": {"name": "r²SCAN+rVV10", "program": "dft", "known_error": "On layered crystals in our tests, it missed measured formation enthalpies by 0.08 eV per atom and volumes by 1.9% on average. Its competing phases and elements may have used any of our builds. Put on one zero, their energies agreed within 0.13 meV per atom in nine of ten, but about one magnetic run in fifty ended in another state."}, "notes": ["The hull is built from a list of measured and predicted phases of these elements, in the same method. Most of those were relaxed by a learned potential and then loosely by DFT, which in a few left the potential's cell as it was.", "In our tests the cohesive energies of 22 transition metals missed by 0.4 eV per atom on average, and a compound carries its elements' errors in proportion.", "A label such as Se1 counts that element's sites, in the structure's order.", "Our list of phases has no other structure of this formula, so none was compared.", "Its gap is called direct or indirect in the zone of the magnetic cell, which is twice as large as the crystal's primitive cell and folds its bands.", "Without a U, the gap in r²SCAN+rVV10 of a compound with moments on an open d shell can be several times too narrow.", "r²SCAN+rVV10 can choose the wrong magnetic order, or give one to a crystal that really has none."], "values": {"formation_energy_eV_per_atom": -0.465, "energy_above_hull_meV_per_atom": 12, "cohesive_energy_eV_per_atom": 3.54, "band_gap_eV": 0.79, "gap_is_direct": true, "least_direct_gap_eV": 0.79, "density_g_per_cm3": 4.34, "volume_Å3_per_atom": 22.45, "magnetic_order": "antiferromagnetic", "kind_of_order_is_decided_in_this_method": true, "net_moment_μB_per_formula_unit": 0.0, "dimensions_of_bonding": 2, "is_polar": false, "nearest_neighbours_Å": {"P–S": 2.1, "P–Se": 2.18, "Cr–S": 2.48}, "neighbours": {"Cr": "2 S at 2.48 Å and 4 Se (2 at 2.51 and 2 at 2.54 Å) [CrS₂Se₄ octahedron, angles 83 to 97°]", "P": "1 S at 2.10 Å and 3 Se (2 at 2.18 and 1 at 2.26 Å)", "Se1": "1 P at 2.26 Å and 2 Cr at 2.54 Å", "Se2": "1 P at 2.18 Å and 1 Cr at 2.51 Å (P–Se–Cr 86°)", "S": "1 P at 2.10 Å and 2 Cr at 2.48 Å"}, "shortest_distances_of_other_pairs_Å": {"Cr–Cr": 3.72}, "lowest_mixture_of_other_formulas": [{"formula": "CrPSe4", "space_group": "C2/m", "share_of_atoms": 0.5, "formation_energy_eV_per_atom": -0.424, "structure_is_by_analogy": true}, {"formula": "CrPSe2S2", "space_group": "C2/m", "share_of_atoms": 0.5, "formation_energy_eV_per_atom": -0.53, "structure_is_from": "OQMD"}], "energy_above_that_mixture_meV_per_atom": 12}, "structure": {"cell": {"a": 11.249, "b": 7.478, "c": 6.41, "beta": 92.38}, "sites": [["Cr", "4g", 0, 0.2486, 0], ["P", "4i", 0.2905, 0, 0.1606], ["Se", "4i", 0.3721, 0, 0.8448], ["Se", "8j", 0.1341, 0.2581, 0.696], ["S", "4i", 0.1052, 0, 0.1846]], "relaxed_in": "r²SCAN+rVV10", "before_relaxation": {"source": "a calculated one from the Open Quantum Materials Database", "space_group": "C2/m", "cell": {"a": 11.263, "b": 7.554, "c": 6.738, "beta": 92.31}, "sites": [["Cr", "4g", 0, 0.2481, 0], ["P", "4i", 0.2888, 0, 0.1546], ["Se", "4i", 0.3731, 0, 0.8527], ["Se", "8j", 0.1336, 0.2577, 0.7092], ["S", "4i", 0.1025, 0, 0.1765]]}}, "notes_on_the_results": {"notes": ["DFT reaches this structure both by itself and after a learned potential has taken the relaxation's first steps. No distortion of lower symmetry was looked for, except any that an order of spins or orbitals brings, so the crystal may be unstable against one.", "Through its 4 Se and 2 S, Cr shares edges with 2 Cr and 2 P, and corners with 2 P. Through its 3 Se and 1 S, P shares edges with 2 Cr, and corners with 2 Cr.", "The strongest bonds, judged by their lengths, form layers, and the shortest contact between those is Se–Se at 3.70 Å.", "The formation energy is relative to antiferromagnetic bcc Cr, black P (measured enthalpies usually start from red P or else from white P, which lies higher), trigonal Se and orthorhombic S₈."]}, "run_times": {"relaxation_and_ground_state": ["The learned potential PET-OMat, first guess at the structure, which DFT may not use (12 atoms): 13 s on 4 vCPUs (AMD EPYC).", "r²SCAN+rVV10 single point, 3 runs (12 atoms): from 9 s (72 k-points, light settings) to 15 s (36 k-points, spin-polarised) on 4 vCPUs (AMD EPYC), summing to 39 s.", "r²SCAN+rVV10 single point, 19 runs (spin-polarised): from 7 s (12 atoms, 72 k-points, light settings) to 25 s (12 atoms, 192 k-points) on 16 vCPUs, summing to 4.3 min.", "r²SCAN+rVV10 relaxation, 6 runs (spin-polarised): from 12 s (12 atoms, 36 k-points, 6 steps) to 23 s (24 atoms, 80 k-points, 2 steps) on 16 vCPUs (AMD EPYC), summing to 1.7 min.", "r²SCAN+rVV10 single point with band energies, 2 runs (24 atoms, 80 k-points, spin-polarised): 33 s (bands at 18 k-points) and 73 s (bands at 105 k-points) on 16 vCPUs (AMD EPYC).", "Together these used 2.1 vCPU-hours."]}}